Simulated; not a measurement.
{"formula": "BaCa2F8", "space_group": "C2/m", "property": "band gap", "method": {"name": "HSE06, without phonons or spin–orbit coupling, but for the values that name the coupling", "program": "dft", "known_error": "In our tests on 150 semiconductors to which it gave 1 to 4 eV, HSE06 missed the measured gap by 0.3 eV on average, and was up to about 1 eV too narrow in ionic ones."}, "notes": ["HSE06's band edges were sought on its k-mesh, at points where the ground state's bands lie at or near their edges, and where its own levels pointed to a narrower gap. So a place that symmetry doesn't fix is usually taken from those bands, and is only rough.", "Coordinates of k are in the reciprocal axes of the conventional cell."], "values": {"band_gap_eV": 2.84, "gap_type": "indirect", "valence_top_at": "near k = (0.01, 0, −0.1)", "conduction_bottom_at": "zone-boundary point k = (0, 0, 0.5)", "least_direct_gap_eV": 2.9, "least_direct_gap_at": "near k = (0.26, 0, 0.19)", "band_gap_with_spin_orbit_eV": 2.83}, "structure": {"cell": {"a": 6.823, "b": 11.217, "c": 4.233, "beta": 90.22}, "sites": [["Ba", "2a", 0, 0, 0], ["Ca", "4h", 0, 0.2863, 0.5], ["F", "4g", 0, 0.2399, 0], ["F", "4i", 0.4325, 0, 0.8631], ["F", "8j", 0.2071, 0.1208, 0.4954]], "relaxed_in": "r²SCAN", "starting_structure": "a calculated one from the Alexandria database"}, "ground_state": {"method": "r²SCAN", "program": "dft", "energy_above_hull_meV_per_atom": 87, "band_gap_eV": 1.35, "magnetic_order": "none"}, "notes_on_the_results": {"notes": ["The gap with spin–orbit coupling is HSE06's, less the 0.01 eV that the coupling takes from the gap in r²SCAN on this structure."]}, "run_times": {"this_property": ["HSE06 single point with band energies (11 atoms, 96 k-points, bands at 3 k-points): 30 s on 16 vCPUs (AMD EPYC).", "r²SCAN+SOC single point with band energies (11 atoms, 60 k-points, with a search for the band edges over many further k-points): 10 s on 16 vCPUs (AMD EPYC).", "Together these used 11 vCPU-minutes.", "Of these, the runs added for a study of the band edges with spin–orbit coupling (methods run: r²SCAN+SOC) used 2.7 vCPU-minutes.", "A calculation may also rest on runs that weren't added for it."]}}